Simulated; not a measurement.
{"formula": "Sc4SnC2Sb", "space_group": "P-6m2", "property": "Bader charges", "method": {"name": "r²SCAN, with Bader's analysis of the density", "program": "our DFT code", "known_error": "In our tests on over 100 crystals, our DFT code's and VASP's mean charges of an element differed by 0.01 e in the median, and by about 0.3 e at most, in perchlorates, where our DFT code's match a calculation with all the electrons."}, "notes": ["A Bader charge is not an oxidation state: in a salt it's usually smaller, and in an alloy it also counts how the atoms share the space.", "Our own script averages the atoms' charges, and gives any maximum of the density on a bond between two like atoms of a non-metal or metalloid to those atoms.", "Electrons between the atoms, as in an electride, count as an atom's unless the density has a maximum there.", "The values leave out spin–orbit coupling."], "values": {"mean_charges_e": {"Sc": 1.65, "Sn": -1.08, "C": -2.25, "Sb": -1.02}, "mean_basin_volumes_Å3": {"Sc": 10.8, "Sn": 33.3, "C": 18.4, "Sb": 31.8}}, "structure": {"cell": {"a": 3.399, "c": 14.494}, "sites": [["Sc", "2g", 0, 0, 0.3362], ["Sc", "2h", "1/3", "2/3", 0.1703], ["Sn", "1a", 0, 0, 0], ["C", "2i", "2/3", "1/3", 0.2544], ["Sb", "1d", "1/3", "2/3", 0.5]], "relaxed_in": "r²SCAN", "starting_structure": "a calculated one from the Open Quantum Materials Database"}, "ground_state": {"method": "r²SCAN", "program": "our DFT code", "energy_above_hull_meV_per_atom": 12, "magnetic_order": "none"}, "run_times": {"this_property": ["Our DFT code, r²SCAN single point with Bader charges (8 atoms, 900 k-points): 26 s on 4 vCPUs (AMD EPYC)."]}}